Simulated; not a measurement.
{"formula": "Ba2ZnBi2", "space_group": "Ibam", "property": "lattice thermal conductivity", "of": {"temperature_K": 300}, "method": {"name": "the phonons' Boltzmann equation with three-phonon, four-phonon and isotope scattering, and wave-like tunnelling between branches, on forces from r²SCAN+rVV10", "program": "The DFT code, phono3py 4.13 and FourPhonon 1.3, with our own scripts for the force constants", "known_error": "In our test of r²SCAN near 300 K on 44 crystals that are bonded in three dimensions, it lay typically 13% above single crystals' measured values and 50% above polycrystals', and one in ten was off by a factor of 2."}, "notes": ["The conductivity is a mean over directions, for the perfect lattice as it is at 0 K, whether or not that survives to this temperature.", "The force constants were fitted to the forces in 128 randomly displaced supercells, with Born charges found by perturbation theory with r²SCAN.", "The strongest bonds set the cubic forces' share, which says little of a loosely held atom.", "The carriers' medians are weighted by the heat that each mode carries, and that of the free path needn't be the product of the other two. These medians follow whichever modes still carry the heat, so more scattering can raise them.", "Branches are counted from the lowest at each wavevector.", "The phonons' mesh has 990 wavevectors, and a listed mode's share of the heat is that of all its equivalent wavevectors together. The modes nearest Γ also stand for the longer waves that the mesh misses, so their shares, and those of the lowest frequencies, depend on the mesh.", "Tunnelling between branches is in the conductivity, and is left out of the shares of the heat and of the medians.", "The grains' walls are taken to scatter every phonon. The values by axis within one grain have the bulk crystal's tunnelling.", "Wavevectors q are in the reciprocal axes of the conventional cell. After ≡ comes the shortest equivalent one.", "The vibrations are calculated without spin–orbit coupling, which can shift them with such heavy atoms.", "The remaining notes are on the crystal's structure and ground state.", "Without spin–orbit coupling, the gap in r²SCAN+rVV10 of a compound of Pb, Bi or Po can be far wider than the real one, as it is in PbTe and Bi₂Te₃.", "With spin–orbit coupling a gap in r²SCAN+rVV10 is usually too narrow, so it needn't be nearer the real one than the gap without."], "structure": {"cell": {"a": 7.299, "b": 14.372, "c": 7.096}, "sites": [["Ba", "8j", 0.207, 0.3647, 0], ["Zn", "4a", 0, 0, 0.25], ["Bi", "8j", 0.2088, 0.1129, 0]], "relaxed_in": "r²SCAN+rVV10", "starting_structure": "a measured one from the Crystallography Open Database"}, "values": {"conductivity_W_per_m_K": 1.3, "conductivity_by_axis_W_per_m_K": {"a": 1.4, "b": 1.1, "c": 1.6}, "isotopically_pure_conductivity_W_per_m_K": 1.3, "conductivity_in_100_nm_grains_W_per_m_K": 0.99, "conductivity_by_axis_within_one_100_nm_grain_W_per_m_K": {"a": 0.98, "b": 0.78, "c": 1.2}, "frequency_below_which_heat_is_carried_in_100_nm_grains_cm-1": {"50%": 34, "90%": 72}, "percent_of_heat_by_the_lowest_three_branches_in_100_nm_grains": 68, "lattice_thermal_diffusivity_mm2_per_s": 1.2, "isochoric_heat_capacity_MJ_per_m3_K": 1.1, "heat_carriers": {"median_free_path_nm": 20, "median_speed_km_per_s": 1.4, "median_lifetime_ps": 14, "percent_of_heat_capacity_that_carries_half_the_heat": 1.7}, "frequency_below_which_heat_is_carried_cm-1": {"50%": 30, "90%": 63}, "percent_of_heat_by_frequency_cm-1": {"0 to 10": 13, "10 to 20": 19, "20 to 30": 18, "30 to 40": 19, "40 to 50": 12, "50 to 60": 7, "60 to 70": 3, "70 to 80": 3, "80 to 90": 2, "over 90": 3}, "percent_of_heat_by_branch": {"1": 28, "2": 24, "3": 25, "4": 4, "5": 3, "6": 2, "7 to 30": 14}, "modes_that_carry_the_most_heat": [{"branch": 3, "at": "q = (1/9, 1/5, 1/11)", "equivalent_wavevectors": 8, "frequency_cm-1": 22, "speed_km_per_s": 2.6, "lifetime_ps": 41, "percent_of_heat": 2.8}, {"branch": 1, "at": "q = (1/9, 0, 0)", "equivalent_wavevectors": 2, "frequency_cm-1": 7, "speed_km_per_s": 1.4, "lifetime_ps": 260, "percent_of_heat": 2.0}, {"branch": 2, "at": "q = (0, 1/5, 0)", "equivalent_wavevectors": 2, "frequency_cm-1": 6, "speed_km_per_s": 1.3, "lifetime_ps": 360, "percent_of_heat": 1.9}, {"branch": 3, "at": "q = (1/9, 1/5, 0)", "equivalent_wavevectors": 4, "frequency_cm-1": 19, "speed_km_per_s": 2.7, "lifetime_ps": 40, "percent_of_heat": 1.7}, {"branch": 1, "at": "q = (1/9, 0, 1/11)", "equivalent_wavevectors": 4, "frequency_cm-1": 9, "speed_km_per_s": 1.4, "lifetime_ps": 120, "percent_of_heat": 1.5}, {"branch": 2, "at": "q = (0, 0, 1/11)", "equivalent_wavevectors": 2, "frequency_cm-1": 7, "speed_km_per_s": 1.6, "lifetime_ps": 200, "percent_of_heat": 1.4}, {"branch": 3, "at": "q = (1/9, 0, 1/11)", "equivalent_wavevectors": 4, "frequency_cm-1": 19, "speed_km_per_s": 2.8, "lifetime_ps": 32, "percent_of_heat": 1.4}, {"branch": 1, "at": "q = (0, 1/5, 1/11)", "equivalent_wavevectors": 4, "frequency_cm-1": 9, "speed_km_per_s": 1.4, "lifetime_ps": 120, "percent_of_heat": 1.4}], "heat_capacity_weighted_anharmonic_linewidth_percent_of_frequency": 1.9, "cubic_forces_at_classical_thermal_displacements_percent_of_harmonic": 22, "four_phonon_percent_of_heat_carrying_phonons_scattering": 6, "tunnelling_percent_of_conductivity": 6}, "ground_state": {"method": "r²SCAN+rVV10", "program": "dft", "energy_above_hull_meV_per_atom": 0, "magnetic_order": "none"}, "notes_on_the_results": {"notes": ["The conductivity would be 7% higher without four-phonon scattering, and unchanged in the relaxation-time approximation.", "Our own correction for the longest sound waves, which phono3py's mesh samples poorly, gives 9% of the conductivity.", "Tunnelling isn't calculated again for the mean values without four-phonon scattering, with one isotope of each element and in grains, but is held at 0.08 W/(m K).", "By the fitted force constants, the lowest optical mode at Γ is 45 cm⁻¹, moving the atoms mostly along a, with 79% of its kinetic energy on Bi and 20% on Ba; and the lowest mode of the waves that double the cell, at the zone-boundary point q = (0, 0, 1) ≡ (0, 1, 0), is 20 cm⁻¹, moving the atoms mostly along c, with 58% of its kinetic energy on Bi, 32% on Ba and 10% on Zn. Under 40 cm⁻¹ the fit can be off by tens of cm⁻¹, and can hide a weak instability.", "A separate calculation of its harmonic spectrum, by frozen waves, found no imaginary mode at its own wavevectors."]}, "run_times": {"this_property": ["Drawing of randomly displaced supercells: 2 s on 4 vCPUs (Intel Xeon).", "r²SCAN+rVV10 single point, 132 runs: from 18 s (30 atoms, 18 k-points) to 2.0 min (50 atoms, 40 k-points) on 16 vCPUs (AMD EPYC), summing to 79 min.", "r²SCAN DFPT permittivity and Born charges with their ground state (10 atoms, 120 k-points, 8×8×8 k-mesh for the density and further k-points of its own for the field's response): 2.9 min on 16 vCPUs (AMD EPYC).", "phono3py and FourPhonon, phonon Boltzmann transport with three-phonon scattering and randomly sampled four-phonon processes, after a fit of force constants to given forces (10 atoms, 990 three-phonon q-points): 3.7 min on 16 vCPUs (AMD EPYC).", "Together these used 23 vCPU-hours."]}}